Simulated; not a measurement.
{"formula": "AgAu", "space_group": "Pmma", "property": "band gap", "method": {"name": "HSE06, without phonons or spin–orbit coupling", "program": "dft", "known_error": "In our tests HSE06 closed several narrow gaps, of up to 0.3 eV, and an optical one of 0.75 eV. A zero can also be false where the real crystal has a lower symmetry."}, "structure": {"cell": {"a": 4.802, "b": 2.862, "c": 5.069}, "sites": [["Ag", "2e", 0.25, 0, 0.1646], ["Au", "2f", 0.25, 0.5, 0.6663]], "relaxed_in": "r²SCAN", "starting_structure": "a calculated one from the Alexandria database"}, "values": {"band_gap_eV": 0.0, "band_gap_with_spin_orbit_eV": null}, "ground_state": {"method": "r²SCAN", "program": "dft", "energy_above_hull_meV_per_atom": 7, "band_gap_eV": 0.0, "band_gap_with_spin_orbit_eV": 0.0, "magnetic_order": "none"}, "notes_on_the_results": {"notes": ["HSE06 with spin–orbit coupling wasn't run, since so plain a metal would have no gap with it either.", "The remaining notes are on the crystal's structure and ground state.", "The crystal lies 7 meV per atom above another structure of this formula, one built by analogy with a form of CuAu, in space group P4/mmm."]}, "run_times": {"this_property": ["HSE06 single point with band energies (4 atoms, 250 k-points, bands at 8 k-points): 13 s on 16 vCPUs (AMD EPYC)."]}}